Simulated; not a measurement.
{"formula": "La6Ga2Ge", "space_group": "Immm", "property": "plasma frequency and Fermi velocity", "method": {"name": "r²SCAN", "program": "The DFT code and BoltzTraP2 26.3.1", "known_error": "In our tests on 28 metals, its plasma frequencies missed the measured ones by 13% in the median and were mostly too high, most of all in the magnets Fe and FeSn, at 1.7 and 2.6 times the measured."}, "notes": ["BoltzTraP2 interpolated the bands from 439 irreducible k-points. The sums over the Fermi surface are at 300 K, without spin–orbit coupling. The plasma frequency is Drude's, unscreened. All electrons are taken to have one mean free path λ, which isn't calculated. Correlations that make electrons heavier are left out.", "These are the figures of the magnetic order that is given, and can change much with that order."], "caution": "The crystal's structure or ground state is in some doubt; see the notes after the results.", "structure": {"cell": {"a": 10.02, "b": 10.422, "c": 10.733}, "sites": [["La", "8l", 0, 0.3051, 0.2454], ["La", "8m", 0.2109, 0, 0.1692], ["La", "8n", 0.2645, 0.3281, 0], ["Ga", "4g", 0, 0.133, 0], ["Ga", "4i", 0, 0, 0.3808], ["Ge", "2b", 0, 0.5, 0.5], ["Ge", "2d", 0.5, 0, 0.5]], "relaxed_in": "r²SCAN", "starting_structure": "a calculated one from the Alexandria database"}, "values": {"plasma_frequency_eV": 1.5, "rms_fermi_velocity_1e5_m_per_s": 1.77, "resistivity_times_mean_free_path_1e-16_ohm_m2": 42.4, "lowest_plasma_frequency_eV": 1.44, "highest_plasma_frequency_eV": 1.6, "resistivity_times_mean_free_path_along_best_axis_1e-16_ohm_m2": 37.7, "resistivity_times_mean_free_path_along_worst_axis_1e-16_ohm_m2": 46.0, "spin_polarisation_of_current_percent": 10}, "ground_state": {"method": "r²SCAN", "program": "dft", "energy_above_hull_meV_per_atom": 88, "magnetic_order": "ferromagnetic", "kind_of_order_is_decided_in_this_method": false}, "notes_on_the_results": {"notes": ["The plasma frequency is 1.60 eV along b, 1.45 along c and 1.44 along a, with a root mean square of 1.50.", "The resistivity times λ is 37.7 × 10⁻¹⁶ Ω m² along b, 44.4 along a and 46.0 along c, with a harmonic mean of 42.4.", "The mean plasma frequency is 1.11 eV for the majority spin and 1.00 eV for the minority spin, which add in squares. In these sums the two spins have 0.43 and 0.42 states per eV and atom, with root-mean-square velocities of 1.85 and 1.68 × 10⁵ m/s. With one relaxation time, the current's spin polarisation is 10%, in favour of the majority spin.", "The remaining notes are on the crystal's structure and ground state.", "The magnetic order is undecided, since the lowest states are too close to rank with confidence. DFT often gives a metal weak moments that the real one lacks, so this one's may not be real."]}, "run_times": {"this_property": ["r²SCAN single point with band energies, 7 runs (18 atoms, 192 k-points, spin-polarised): from 2.2 min (bands at 27 k-points) to 8.2 min (bands at 320 k-points) on 16 vCPUs (Intel Xeon), summing to 40 min.", "BoltzTraP2, band interpolation and Boltzmann transport, 4 runs (18 atoms): from 5 s (25 bands, 27 irreducible k-points) to 10 s (26 bands, 439 irreducible k-points) on 4 vCPUs (AMD EPYC), summing to 25 s.", "Together these used 11 vCPU-hours."]}}